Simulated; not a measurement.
{"series": "Permittivity and gap: perovskite CaTiO₃ with 1 Mg for Ti and 2 M for Ti in 8 formula units, in the lowest arrangement found, stress-free", "what_changes": "M", "about": "These values are gathered from the members' own records, and the series may have further members that aren't given here. A pair of members is compared in the methods that have both. The methods disagree on it if two put it in opposite orders, each by more than any stated margin, and it's otherwise too close to tell if one is within that margin. Signs are counted likewise. A percentage is null where the mean size is within the margin. Agreement between methods doesn't show that they're right.", "quantities": [{"quantity": "1000 over the mean static permittivity", "methods_and_checks": ["DFT in VASP at 0 K, in small ordered cells, from structures that the learned potential PET-MAD proposed. Each functional has its own relaxations. A ferroelectric cell's permittivity is that of one frozen domain. So a dopant or strain that makes it more polar can lower it here, and yet raise it at room temperature, by bringing the Curie point nearer. No such permittivity has a check against measurements. Of the checks against measurements that bear on such cells, r²SCAN+rVV10 passed 2 and missed 3, as the members' records say. It missed the check of changes with doping and alloying. A doped cell is one arrangement in one shape of cell, either of which can decide the sign of a change. Undoped CaTiO₃'s permittivity in r²SCAN+rVV10 is about 290 to 590 along its axes, against a measured 170 at room temperature (quoted by Železný and others)."], "members": [{"member": "Nb", "note": "As the cell repeats, its added Mg and Nb atoms form endless sheets of sites under 4 Å apart. By formal charges, its ions' shifts give a polarisation in µC/cm² of 4.8 in r²SCAN+rVV10, 5.2 in PBEsol and 3.6 in the LDA. Its own record lists a doubt.", "r²SCAN+rVV10": 6.5, "PBEsol": 6.3, "LDA": 7.7}, {"member": "Ta", "note": "As the cell repeats, its added Mg and Ta atoms form endless sheets of sites under 4 Å apart. By formal charges, its ions' shifts give a polarisation in µC/cm² of 4.6 in r²SCAN+rVV10, 4.9 in PBEsol and 3.6 in the LDA. Its own record lists a doubt.", "r²SCAN+rVV10": 8.6, "PBEsol": 8.4, "LDA": 8.6}], "agreement": {"margin": 0.3, "all methods": {"on_each_member's_sign": {"agree": 2, "disagree": 0}, "on_each_pair's_order": {"agree": 1, "disagree": 0}}, "PBEsol against r²SCAN+rVV10": {"on_each_member's_sign": {"agree": 2, "disagree": 0}, "on_each_pair's_order": {"agree": 1, "disagree": 0}, "mean_difference": -0.2, "mean_absolute_difference_as_percent_of_the_mean_size": 2.6, "mean_absolute_difference_in_changes_between_members_as_percent_of_their_mean_size": 0.0}, "LDA against r²SCAN+rVV10": {"on_each_member's_sign": {"agree": 2, "disagree": 0}, "on_each_pair's_order": {"agree": 1, "disagree": 0}, "mean_difference": 0.6, "mean_absolute_difference_as_percent_of_the_mean_size": 7.9, "mean_absolute_difference_in_changes_between_members_as_percent_of_their_mean_size": 57.1}}}, {"quantity": "the permittivity between fields of ±1 MV/cm along the most polarisable axis", "methods_and_checks": ["DFT in VASP at 0 K, in small ordered cells, from structures that the learned potential PET-MAD proposed. Each functional has its own relaxations. Of the checks against measurements that bear on such cells, r²SCAN+rVV10 passed none and missed 1, as the members' records say. A doped cell is one arrangement in one shape of cell, either of which can decide the sign of a change."], "members": [{"member": "Nb", "note": "As the cell repeats, its added Mg and Nb atoms form endless sheets of sites under 4 Å apart. Its own record lists a doubt.", "r²SCAN+rVV10": 140.0, "PBEsol": 150.0, "LDA": 110.0}, {"member": "Ta", "note": "As the cell repeats, its added Mg and Ta atoms form endless sheets of sites under 4 Å apart. The field switches it in r²SCAN+rVV10 and PBEsol. Its own record lists a doubt.", "r²SCAN+rVV10": 122.0, "PBEsol": 132.0, "LDA": 99.1}], "agreement": {"margin": 3.3, "all methods": {"on_each_member's_sign": {"agree": 2, "disagree": 0}, "on_each_pair's_order": {"agree": 1, "disagree": 0}}, "PBEsol against r²SCAN+rVV10": {"on_each_member's_sign": {"agree": 2, "disagree": 0}, "on_each_pair's_order": {"agree": 1, "disagree": 0}, "mean_difference": 10.0, "mean_absolute_difference_as_percent_of_the_mean_size": 7.6, "mean_absolute_difference_in_changes_between_members_as_percent_of_their_mean_size": 0.0}, "LDA against r²SCAN+rVV10": {"on_each_member's_sign": {"agree": 2, "disagree": 0}, "on_each_pair's_order": {"agree": 1, "disagree": 0}, "mean_difference": -26.5, "mean_absolute_difference_as_percent_of_the_mean_size": 20.2, "mean_absolute_difference_in_changes_between_members_as_percent_of_their_mean_size": 39.4}}}, {"quantity": "the gap, in eV", "methods_and_checks": ["DFT in VASP at 0 K, in small ordered cells, from structures that the learned potential PET-MAD proposed. Each functional has its own relaxations, but for the hybrids and any G₀W₀, which are on the r²SCAN+rVV10 structures. Of the checks against measurements that bear on such cells, HSE06 passed 1 and missed none, as the members' records say. A doped cell is one arrangement in one shape of cell, either of which can decide the sign of a change."], "members": [{"member": "Nb", "note": "As the cell repeats, its added Mg and Nb atoms form endless sheets of sites under 4 Å apart. Its own record lists a doubt.", "r²SCAN+rVV10": 2.74, "PBEsol": 2.37, "LDA": 2.28, "HSE06": 3.86, "dielectric-dependent hybrid": 3.95}, {"member": "Ta", "note": "As the cell repeats, its added Mg and Ta atoms form endless sheets of sites under 4 Å apart. Its own record lists a doubt.", "r²SCAN+rVV10": 2.77, "PBEsol": 2.39, "LDA": 2.31, "HSE06": 3.93, "dielectric-dependent hybrid": 4.05}], "agreement": {"margin": 0.02, "all methods": {"on_each_member's_sign": {"agree": 2, "disagree": 0}, "on_each_pair's_order": {"agree": 0, "disagree": 0, "too_close_to_tell": 1}}, "PBEsol against r²SCAN+rVV10": {"on_each_member's_sign": {"agree": 2, "disagree": 0}, "on_each_pair's_order": {"agree": 0, "disagree": 0, "too_close_to_tell": 1}, "mean_difference": -0.375, "mean_absolute_difference_as_percent_of_the_mean_size": 13.6, "mean_absolute_difference_in_changes_between_members_as_percent_of_their_mean_size": 33.3}, "LDA against r²SCAN+rVV10": {"on_each_member's_sign": {"agree": 2, "disagree": 0}, "on_each_pair's_order": {"agree": 1, "disagree": 0}, "mean_difference": -0.46, "mean_absolute_difference_as_percent_of_the_mean_size": 16.7, "mean_absolute_difference_in_changes_between_members_as_percent_of_their_mean_size": 0.0}, "HSE06 against r²SCAN+rVV10": {"on_each_member's_sign": {"agree": 2, "disagree": 0}, "on_each_pair's_order": {"agree": 1, "disagree": 0}, "mean_difference": 1.14, "mean_absolute_difference_as_percent_of_the_mean_size": 41.4, "mean_absolute_difference_in_changes_between_members_as_percent_of_their_mean_size": 133.3}, "dielectric-dependent hybrid against r²SCAN+rVV10": {"on_each_member's_sign": {"agree": 2, "disagree": 0}, "on_each_pair's_order": {"agree": 1, "disagree": 0}, "mean_difference": 1.24, "mean_absolute_difference_as_percent_of_the_mean_size": 45.2, "mean_absolute_difference_in_changes_between_members_as_percent_of_their_mean_size": 233.3}}}]}